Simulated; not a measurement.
{"formula": "(NH4)2SO4", "space_group": "Pnma", "property": "orbital make-up of the electronic states", "method": {"name": "r²SCAN+rVV10, with Löwdin's projections of the states", "program": "our DFT code", "known_error": "In our tests on 61 crystals, our DFT code and VASP agreed within 0.05 eV on a centre and 1 point on a share nine times in ten, but another choice of orbitals often changes a share by 10 to 60% of itself, and typically moves a centre by 0.1 eV, or by 0.3 for an early metal's d and 0.7 for a metal's p."}, "notes": ["Our DFT code projects the states on free atoms' orbitals, made orthogonal by Löwdin's method, and our own script averages over energy, so counts and shares are approximate.", "A shell's centre is the mean energy of the middle 80% of its filled states, over all its element's atoms, and its marks are the means around their 10% and 90% points. Its count includes its share of the bonds, so a formally empty shell has one too.", "What a shell has below the lowest energy that is counted, as in the 2s bands of N, O and F, is left out, so its count can be short.", "Energies are from the valence-band top, and states are counted down to −12 eV. A shell may have gaps between its marks, so its centre is a mean and needn't be a level. Weight in a distant band can pull a mark far out, and the centre too.", "The shares of the highest filled and the lowest empty state are means over any states that are degenerate with them. Those within 0.3 eV can differ, since a flatter band nearby can outweigh that state.", "The remaining notes are on the crystal's structure and ground state.", "A real form can lie above another if it is made at high pressure or temperature. DFT can also misrank two forms, as r²SCAN puts rutile above anatase, and hcp Co above bcc.", "In a crystal of molecules, the gap in r²SCAN+rVV10 was typically 35 to 45% narrower than by G₀W₀ in our tests."], "caution": "Some of these results are doubtful; see the notes after them.", "values": {"filled_shells": {"N 2p": {"electrons_per_atom": 4.2, "centre_eV": -6.88, "lower_mark_eV": -7.5, "upper_mark_eV": -4.7}, "H 1s": {"electrons_per_atom": 0.5, "centre_eV": -7.06, "lower_mark_eV": -7.8, "upper_mark_eV": -6.2}, "S 3p": {"electrons_per_atom": 1.2, "centre_eV": -5.47, "lower_mark_eV": -6.9, "upper_mark_eV": -4.1}, "O 2p": {"electrons_per_atom": 4.9, "centre_eV": -2.3, "lower_mark_eV": -6.3, "upper_mark_eV": -0.1}}, "shares_within_0.3_eV_of_the_valence_band_top_percent": {"O 2p": 97, "N 2p": 1, "the rest": 1}, "shares_within_0.3_eV_of_the_conduction_band_bottom_percent": {"H 1s": 51, "O 2p": 2, "the rest": 47}, "shares_of_the_highest_filled_state_percent": {"O 2p": 98, "N 2p": 1, "the rest": 1}, "shares_of_the_lowest_empty_state_percent": {"H 1s": 51, "O 2p": 1, "the rest": 47}}, "structure": {"cell": {"a": 7.536, "b": 6.148, "c": 10.418}, "sites": [["N", "4c", 0.0761, 0.25, 0.2016], ["N", "4c", 0.3032, 0.25, 0.8997], ["H", "4c", 0.0543, 0.25, 0.2983], ["H", "4c", 0.1681, 0.25, 0.8835], ["H", "4c", 0.3725, 0.25, 0.8145], ["H", "4c", 0.4578, 0.25, 0.3494], ["H", "8d", 0.1514, 0.1157, 0.1787], ["H", "8d", 0.1625, 0.6153, 0.4524], ["S", "4c", 0.2506, 0.25, 0.5746], ["O", "4c", 0.2592, 0.25, 0.4322], ["O", "4c", 0.4318, 0.25, 0.6308], ["O", "8d", 0.1563, 0.0513, 0.6181]], "relaxed_in": "r²SCAN+rVV10", "starting_structure": "a measured one from the Crystallography Open Database"}, "ground_state": {"method": "r²SCAN+rVV10", "program": "our DFT code", "energy_above_hull_meV_per_atom": 6, "magnetic_order": "none"}, "notes_on_the_results": {"notes": ["The rest of the states lies in shells that aren't named, such as most elements' outer s, or in no orbital, as between the atoms. At the conduction-band bottom it is so large that the named shells are a poor description.", "The remaining notes are on the crystal's structure and ground state.", "The crystal lies 6 meV per atom above another structure of this formula, a measured one (COD 9009883) in space group Pna2_1."]}, "run_times": {"this_property": ["Our DFT code, r²SCAN+rVV10 single point with density of states (60 atoms, 48 k-points, 432-point k-mesh for the density of states): 39 s on 16 vCPUs (AMD EPYC)."]}}